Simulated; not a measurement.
{"fragment": "Mo(cyclo[CCHCHCHCHCH])", "formula": "MoC6H5", "face": "hexagonal MoSi₂(10-11)", "about": "Part of a network of reactions for the thermal atomic layer deposition of MoSi2 on itself. The slab was cut from the crystal at rev-vdW-DF2's lattice (a = 4.612, c = 6.600 Å), and is 6.8 Å thick, with its lowest 45% of atoms held and Si outermost. In rev-vdW-DF2 it had the lowest surface energy, by only 0.7%, of 24 endings of 6 low-index faces that aren't polar, each in its smallest cell, at chemical potentials midway between those of the film's equilibria with its two neighbouring solids. In rev-vdW-DF2's tests of this slab with Cl, CO and an adatom, a finer k-mesh than the energies' moved an energy of adsorption by up to 0.02 eV (1.5%), a wider cell (where the site was the same) by 0.02 eV (1.3%), and more held layers by 0.03 eV (2.0%), where the percentages are of those energies' mean size. The solid MoSi2 of a cycle's reactions is the usual form, against which this one's static energy is +0.028 eV an atom in rev-vdW-DF2. The film is taken to be this form of the crystal, though it may grow in another, or be amorphous.", "method": "Plane-wave PAW DFT. rev-vdW-DF2 made the structures and vibrations, from starts that learned potentials proposed, and r²SCAN+rVV10, optB88-vdW and RPBE are single points on those structures. optB88-vdW is close kin to rev-vdW-DF2, so their agreement shows little, and RPBE has no dispersion, so it binds large fragments too weakly. A star marks what is adsorbed. Each fragment is alone in its cell on a clean face, where a film that grows is crowded and rough. Energies are electronic, with no zero-point energy unless they say so. The slab is Mo18Si42, with its lowest 27 atoms held, in a cell of 1.07 nm² by 25 Å, with a dipole correction. Its k-mesh is 2×2 shifted for structures and 3×3 for energies, which are extrapolated from a Gaussian smearing of 0.2 eV. Each energy had a search for lower electronic states. rev-vdW-DF2's also tested for a magnet, and the other methods have spin only where it found one. Free molecules and solids were relaxed in rev-vdW-DF2 too, in cells and meshes of their own, and each method has one cutoff for them and the slab. Atoms count as bonded within 1.22 times the sum of their covalent radii plus 0.1 Å, and hollows of different stacking aren't told apart. Wavenumbers are with the slab held still, so by the reduced mass the stretch of a bond to one of its atoms is too low, by up to about half where that atom is much the lighter.", "search": "The learned potential PET-MAD relaxed 112 starts, which were made by docking it at random sites. It then tried 96 changes to the lowest. Another learned potential relaxed 144 more starts. DFT relaxed 4 of the proposed structures.", "known_errors": ["Against 9 binding energies of H, O and small molecules on Ru, Rh and Ir, derived from measurements, the mean absolute error was 0.33 eV (29% of the mean size) in rev-vdW-DF2, 0.49 (43%) in r²SCAN+rVV10, 0.33 (29%) in optB88-vdW and 0.29 (25%) in RPBE. In rev-vdW-DF2, all of them were too strong. RPBE's error is mostly that of NH₃ and two alkanes, which it binds too weakly or not at all. In rev-vdW-DF2, 7 differences between them of over 0.2 eV (0.61 on average) were 25% off, and 100% had the right sign. So rev-vdW-DF2 missed our pass mark (0.2 eV and 25%, with differences under 50% off and 85% right in sign). Trends between faces are barely tested. No measured case had a halogen, a precursor or a large ligand, or was on Mo or a compound.", "In all 26 whole reactions that were checked against tabulated enthalpies (of metal halides, carbonyls and RuO₄), all four methods put the way from the gaseous precursor to the film too far uphill, by a mean 1.6 to 1.9 eV a molecule (47% to 57% of the mean size). Their spread doesn't show this error, and how it's shared among the steps is unknown.", "A random 75 early fragments were searched again, about three times as hard and from another seed. In rev-vdW-DF2 that found a state over 0.1 eV lower (3% of a mean formation energy) in 6 of them, by at most 0.8 eV. The larger ones among them had had about 50 to 65 starts on PET-MAD, where later ones have 112."], "formation_energy_eV": {"reaction": "Mo(solid) + 6 CH4(g) → Mo(cyclo[CCHCHCHCHCH])* + 9.5 H2(g)", "rev-vdW-DF2": 5.73, "r²SCAN+rVV10": 6.37, "optB88-vdW": 5.8, "RPBE": 7.3, "range": "1.57 eV, 25% of their mean size (0.64 eV without RPBE)", "signs": "agree"}, "in_rev-vdW-DF2": {"bonded": "Mo to 1 Mo and 4 Si; C to 1 Si", "bonds_to_the_slab_Å": {"Mo1–Si(s)": [2.5, 2.57, 2.59, 2.74], "Mo1–Mo(s)": [2.85], "C2–Si(s)": [1.89]}, "own_bonds_Å": {"Mo1–C2": 2.21, "Mo1–C3": 2.32, "C2–C3": 1.44, "Mo1–C5": 2.34, "C3–C5": 1.42, "Mo1–C7": 2.33, "C5–C7": 1.42, "Mo1–C9": 2.36, "C7–C9": 1.42, "Mo1–C11": 2.27, "C2–C11": 1.45, "C9–C11": 1.41}, "bader_charge_e": -0.34, "bader_charges_e": {"Mo1": 0.65, "C2": -0.78, "C3": -0.1, "C5": -0.11, "C7": -0.13, "C9": -0.08, "C11": -0.12}, "work_function_eV": {"clean": 5.07, "with_it": 4.01}, "d_band_centre_of_the_bonded_atoms_when_clean_eV": -0.28, "largest_move_of_a_slab_atom_Å": 0.38, "poses_and_their_eV_above_it_on_the_structures_mesh": [["Mo to 1 Mo and 4 Si; C to 1 Si", 0.0], ["Mo to 2 Mo and 3 Si; C to 1 Si", 0.12], ["Mo to 2 Mo and 3 Si; C to 1 Si (×2)", 0.28], ["Mo to 2 Mo and 3 Si; C to 1 Si (×2)", 0.34]], "structure_Å": "Mo1 0.00 0.00 0.95; C2 -0.66 -1.96 1.74; C3 -1.63 -1.02 2.25; H4 -2.69 -1.14 1.98; C5 -1.22 0.14 2.94; H6 -1.96 0.90 3.20; C7 0.16 0.34 3.25; H8 0.48 1.26 3.74; C9 1.10 -0.66 2.93; H10 2.16 -0.52 3.18; C11 0.72 -1.78 2.16; H12 1.48 -2.48 1.83; Mo(s) 0.19 1.16 -1.64; Si(s) 1.17 -1.21 -1.00; Si(s) -2.00 -0.02 -0.54; Si(s) -0.96 -2.35 -0.08; Si(s) 2.20 1.02 0.05"}, "run_times": ["a search for a fragment's poses with the learned potential PET-MAD (72 atoms): 1,015 s on 16 vCPUs (Intel Xeon).", "relaxations with a learned potential, and not DFT (72 atoms): 36 s on one shared H100.", "rev-vdW-DF2 relaxation of a slab, 5 runs (60 to 72 atoms): 35 to 345 s each on 16 vCPUs (Intel Xeon).", "rev-vdW-DF2 single point on a slab, with a search for lower electronic states, 3 runs (60 to 72 atoms): 21 to 181 s each on 16 vCPUs (AMD EPYC, Intel Xeon).", "r²SCAN+rVV10 single point on a slab, with a search for lower electronic states, 2 runs (60 to 72 atoms): 94 to 160 s each on 16 vCPUs (Intel Xeon).", "optB88-vdW single point on a slab, with a search for lower electronic states, 2 runs (60 to 72 atoms): 28 to 38 s each on 16 vCPUs (AMD EPYC, Intel Xeon).", "RPBE single point on a slab, with a search for lower electronic states, 2 runs (60 to 72 atoms): 22 to 33 s each on 16 vCPUs (AMD EPYC, Intel Xeon).", "rev-vdW-DF2 force constants of an adsorbate by finite differences in the DFT code, 2 runs (72 atoms): 334 to 1,034 s each on 16 vCPUs (AMD EPYC, Intel Xeon)."]}